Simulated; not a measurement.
{"formula": "Cu2HgSiSe2S2", "space_group": "C2", "property": "lattice thermal conductivity", "of": {"temperature_K": 600}, "method": {"name": "the phonons' Boltzmann equation with three-phonon, four-phonon and isotope scattering, and wave-like tunnelling between branches, on forces from r²SCAN", "program": "The DFT code, phono3py 4.13 and FourPhonon 1.3, with our own scripts for the force constants", "known_error": "In our tests near 300 K, some in PBEsol, crystals that were too anharmonic for this method or had imaginary modes came out at 0.3 to 4 times the measured value."}, "notes": ["Se and S are ordered here on sites with like surroundings, over which a real sample may mix them at random. The conductivity is the ordered model's. Scattering by disorder is left out, so the disordered alloy's may be several times lower, above all where it mixes unlike masses.", "Wavevectors q are in the reciprocal axes of the conventional cell.", "The values leave out spin–orbit coupling.", "The remaining notes are on the crystal's structure and ground state.", "r²SCAN puts Cu's and Ag's filled d levels too high, so such a compound's gap is typically 0.6 to 1.1 eV too narrow, and can close."], "caution": "Some of these results are doubtful; see the notes after them.", "values": {"conductivity_W_per_m_K": null}, "structure": {"cell": {"a": 11.9, "b": 5.605, "c": 5.613, "beta": 117.3}, "sites": [["Cu", "4c", 0.2502, 0, 0.2799], ["Hg", "2a", 0, 0.506, 0], ["Si", "2b", 0, 0.0208, 0.5], ["Se", "4c", 0.1362, 0.79, 0.8533], ["S", "4c", 0.1277, 0.2273, 0.4072]], "relaxed_in": "r²SCAN", "starting_structure": "a calculated one from the Open Quantum Materials Database"}, "ground_state": {"method": "r²SCAN", "program": "dft", "energy_above_hull_meV_per_atom": 21, "magnetic_order": "none"}, "notes_on_the_results": {"notes": ["The conductivity isn't settled, since in displacements as large as thermal motion's at 600 K the cubic forces are 31.3% of the harmonic ones, and we trust force constants of the lattice at rest only up to 30%. The fitted force constants give no imaginary phonon.", "Its phonons' widths are on average 10.4% of their frequencies, where we trust this perturbation theory only up to 8%. Without four-phonon scattering, whose calculated rates are unsure once they are so high, the mean width would be 6.6%. The solution itself came to 0.64 W/(m K), as a mean over directions. That and the figures below may be far off, and count as no values. In our tests, crystals that were too anharmonic mostly came out at 0.4 to 0.9 times their measured conductivities, but CuI at 4 times. The force constants were fitted to the forces in 178 randomly displaced supercells, with Born charges found by perturbation theory with r²SCAN.", "By direction, the solution came to 0.58 W/(m K) along a, 0.64 along b and 0.74 along c, and its principal values are 0.54, 0.64 and 0.74. The lowest lies 1° from the normal to b and c.", "The heat capacity is 1.94 MJ/(m³ K). In displacements as large as classical thermal motion's, the cubic forces are 31% of the harmonic ones. The strongest bonds set that figure, which says little of a loosely held atom. Over all the modes, most of which carry little heat, the phonons' widths are on average 10.4% of their frequencies, and would be 6.6% without four-phonon scattering. Four-phonon collisions make 38% of the scattering of those that carry the heat.", "Half of the heat is carried by phonons below 24 cm⁻¹, and nine tenths below 79, in a spectrum that reaches 499 and whose widest gap runs from 304 to 393. Half is carried by free paths of over 19 nm, in modes that hold 0.20% of the heat capacity. Half is carried by phonons that are faster than 1.9 km/s, and half by those that live longer than 9.1 ps. These medians follow whichever modes still carry the heat, so more scattering can raise them.", "By frequency, 38% of the heat is carried below 20 cm⁻¹, and from there, in steps of 10 cm⁻¹, the shares are 25, 8, 4, 8, 5, 2, 3 and 2%, with 5% above 100. By branch, counted from the lowest at each wavevector, the first 6 carry 30, 31, 13, 6, 7 and 3%, and the other 18 together 10%.", "These are the 8 modes with the largest shares of the heat on this mesh of 1,210 wavevectors, each with its number of equivalent wavevectors, its frequency, speed and lifetime, and their joint share: branch 1 at q = (1/5, 0, −1/11), ×2, 11 cm⁻¹, 2.1 km/s, 71 ps, 5.3%; branch 2 at q = (0, 1/11, 0), ×2, 14 cm⁻¹, 2.4 km/s, 56 ps, 4.9%; branch 1 at q = (0, 0, 1/11), ×2, 12 cm⁻¹, 2.2 km/s, 53 ps, 4.1%; branch 2 at q = (0, 1/11, 1/11), ×4, 18 cm⁻¹, 2.4 km/s, 22 ps, 3.6%; branch 2 at q = (0, 0, 1/11), ×2, 16 cm⁻¹, 2.4 km/s, 37 ps, 3.5%; branch 2 at q = (1/5, 1/11, −1/11), ×4, 17 cm⁻¹, 2.2 km/s, 24 ps, 3.3%; branch 3 at q = (1/5, 0, 0), ×2, 24 cm⁻¹, 3.3 km/s, 17 ps, 3.2%; branch 1 at q = (1/5, 1/11, −1/11), ×4, 15 cm⁻¹, 1.7 km/s, 36 ps, 2.9%. The modes nearest Γ also stand for the longer waves that the mesh misses, so their shares, and those of the lowest frequencies, depend on the mesh. The four-phonon rates are sampled at random, so the lifetime and share of a mode that is scattered mostly that way can be far off.", "It would be 64% higher without four-phonon scattering, the same with one isotope of each element, and the same by relaxation times, which treat every collision as resisting the flow. Tunnelling between modes gives 26% of it, or 0.17 W/(m K), which is left out of the shares of the heat above. Our own correction for the longest sound waves, which phono3py's mesh samples poorly, gives 14% of the conductivity. In grains of 100 nm, whose walls scatter every phonon, it is 0.52 W/(m K), or 81% as much. Of the heat in those grains, tunnelling aside, half is carried below 29 cm⁻¹ and nine tenths below 88, and the lowest three branches carry 65%. With the bulk crystal's tunnelling, the conductivity within such a grain is 0.48 W/(m K) along a, 0.53 along b and 0.57 along c. Tunnelling isn't calculated again for the mean values without four-phonon scattering, with one isotope of each element and in grains, but is held at 0.17 W/(m K).", "By the fitted force constants, the lowest optical mode at Γ is 39 cm⁻¹, with 50% of its kinetic energy on Hg, 28% on Cu and 17% on Se; and the lowest mode of the waves that double the cell, at q = (1, 0, 1/2), is 33 cm⁻¹, with 86% of its kinetic energy on Hg. Under 40 cm⁻¹ the fit can be off by tens of cm⁻¹, and can hide a weak instability.", "At 600 K its phonons are strongly damped. Heat then also shifts their frequencies, which is left out, and can change the value by a third or more.", "A separate calculation of its harmonic spectrum, by frozen waves, found no imaginary mode at its own wavevectors."]}, "run_times": {"this_property": ["Drawing of randomly displaced supercells: 2 s on 4 vCPUs (AMD EPYC).", "r²SCAN single point, 182 runs: from 15 s (24 atoms, 32 k-points) to 1.7 min (40 atoms, 72 k-points) on 16 vCPUs, summing to 87 min.", "r²SCAN DFPT permittivity and Born charges with their ground state (8 atoms, 240 k-points, further k-points of its own for the field's response): 98 s on 16 vCPUs (AMD EPYC).", "phono3py and FourPhonon, phonon Boltzmann transport with three-phonon scattering and randomly sampled four-phonon processes, after a fit of force constants to given forces (8 atoms, 1,210 three-phonon q-points): 5.6 min on 16 vCPUs (AMD EPYC).", "Together these used 25 vCPU-hours."]}}